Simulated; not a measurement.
{"formula": "AgGeSbO5", "space_group": "C2/c", "property": "point defect", "of": {"defect": "Sb on Ge's site"}, "method": {"name": "DD-RSH-CAM supercell at one k-point, with the atoms held where r²SCAN left them after a search in PBEsol, and corrected for its size", "program": "Our DFT code for the hybrid's energies, with VASP 6.6.1 for the search and the defect's orbitals, our DFT code for the band gap and the permittivities, and pydefect 0.10.1 for the correction", "known_error": "This sort of defect wasn't checked systematically, but donors' levels deeper than 0.1 eV were 0.4 eV from measured ones on average, and anion vacancies' 0.2 eV. Those checks against measurement, and any on this hybrid's levels in the notes, took its energies from VASP, and weren't repeated with our DFT code's, which are used here."}, "notes": ["Charges from +1 to −1 were calculated, in a supercell of 80 atoms whose images lie 10.3 Å apart. There, at one mean-value k-point, away from Γ, VASP relaxed eleven defect structures with PBEsol, and then, with r²SCAN, the best at each charge that the defect held. A relaxation stops, often at its first step in the second functional, once it is predicted to gain under 4 meV more in the first or 8 meV in the second, and that gain is counted. One that runs out of steps may have up to 50 meV left. The size correction (after Kumagai and Oba) uses a static permittivity of 9.2 to 12.0 by axis.", "Only the nearest neighbours are listed, so longer bonds may be left out.", "In our tests on nine oxides of Zn, Cd or main-group metals, DD-RSH-CAM's gap was always wider than the measured one, by 0.7 eV on average. So this gap may be too wide, and levels may lie nearer one edge or both than is given.", "The remaining notes are on the crystal's structure and ground state.", "r²SCAN puts Cu's and Ag's filled d levels too high, so such a compound's gap is typically 0.8 to 1.5 eV too narrow, and can close."], "caution": "Some of these results are doubtful; see the notes after them.", "structure": {"cell": {"a": 6.84, "b": 8.999, "c": 7.301, "beta": 115.1}, "sites": [["Ag", "4e", 0, 0.3361, 0.25], ["Ge", "4e", 0, 0.6876, 0.25], ["Sb", "4a", 0, 0, 0], ["O", "4e", 0, 0.0754, 0.25], ["O", "8f", 0.1061, 0.2003, 0.6164], ["O", "8f", 0.1964, 0.4319, 0.9195]], "relaxed_in": "r²SCAN", "starting_structure": "a calculated one from the Alexandria database"}, "values": {"host_band_gap_eV": 3.74, "stable_charges": [1, -1], "transition_levels": [{"charges": "+1/-1", "above_valence_band_eV": 3.44, "below_conduction_band_eV": 0.31}]}, "ground_state": {"method": "r²SCAN", "program": "our DFT code", "energy_above_hull_meV_per_atom": 17, "magnetic_order": "none"}, "notes_on_the_results": {"notes": ["VASP then ran DD-RSH-CAM on three of the defect's structures and on the perfect cell, with the atoms held. Those are the states that were stable in r²SCAN or might become so, and the hybrid hasn't tested any other charge. The valence-band top is the perfect cell's highest level, moved by r²SCAN's step from its k-point to the true top, and the gap of 3.7 eV is DD-RSH-CAM's by our DFT code. These values leave out spin–orbit coupling, which narrows the ground state's gap by 0.05 eV. DD-RSH-CAM's share of exact exchange falls from 100% at short range to 25% at long range, which is the inverse of the crystal's electronic permittivity, and is half way between at 0.3 Å. Our DFT code then ran each of VASP's DD-RSH-CAM supercells again, with its own PAW files, starting from VASP's spins, and sought no other spin. The hybrid's energies and forces, the potentials for its size corrections and the perfect cell's levels are all our DFT code's. VASP's runs give only the shapes and heights of the defect's orbitals, which decide whether a state counts, and the atoms' shares of the spin.", "As the Fermi level rises through the gap, the defect's charge goes from +1 to −1. (+1/−1) lies 3.44 eV above the valence-band top and 0.31 eV below the conduction-band bottom. It takes more than one electron at once (negative U), and there the charge 0 lies 0.26 eV higher.", "Counting from the valence-band top, the study from r²SCAN's energies, in HSE06's gap of 2.1 eV, has (+1/−1) unsettled at 1.95 eV. That study's figures are by VASP.", "At a charge of +1, it has 4 O at 1.90 Å, where Ge had 4 O at 1.76 Å. At a charge of −1, it has 4 O at 1.99 to 2.07 Å, where Ge had 4 O at 1.76 Å, and lies 0.6 Å off the site, and one O atom has moved 0.8 Å away from the defect's site.", "At a charge of −1, DD-RSH-CAM leaves a force of 0.9 eV/Å, net of any in the perfect cell, on an atom, so that state might gain up to some tenths of an eV by relaxing.", "Not every starting structure settled in the search for a distortion that traps an electron at a charge of +1, so a lower state at a charge of 0 may have been missed."]}, "run_times": {"this_property": ["Our DFT code, r²SCAN DFPT permittivity and Born charges with their ground state (16 atoms, 120 k-points, further k-points of its own for the field's response): 89 s on 16 vCPUs (AMD EPYC).", "Our DFT code, RPA@r²SCAN dielectric matrix at one q-point with its ground state (16 atoms, 3 k-points, 849 empty bands, 150 eV screening cutoff): 10 s on 16 vCPUs (AMD EPYC).", "Our DFT code, DD-RSH-CAM single point (16 atoms, 84 k-points): 83 s on 16 vCPUs (AMD EPYC).", "Our DFT code, DD-RSH-CAM's screened stand-in single point with band energies (16 atoms, 84 k-points, bands at 2 k-points): 2.1 min on 16 vCPUs (AMD EPYC).", "Our DFT code, r²SCAN single point (16 atoms, 48 k-points): 9 s on 4 vCPUs (Intel Xeon).", "Our DFT code, HSE06 single point with band energies (16 atoms, 84 k-points, bands at 2 k-points): 87 s on 16 vCPUs (AMD EPYC).", "Our DFT code, r²SCAN single point with band energies (16 atoms, 100 k-points, bands at 4 k-points): 13 s on 4 vCPUs (Intel Xeon).", "Our DFT code, r²SCAN DFPT Γ-point phonons, permittivity and Born charges with their ground state (16 atoms, 120 k-points, further k-points of its own for the field's response): 1.9 min on 16 vCPUs (AMD EPYC).", "pydefect, finite-size charge corrections, 13 runs: 2 to 4 s each on 4 vCPUs, summing to 33 s.", "Our DFT code, DD-RSH-CAM single point of a supercell, 4 runs (80 atoms, 1 k-point): from 3.7 min to 8.2 min (spin-polarised) on 4 vCPUs (Intel Xeon), summing to 22 min.", "Its runs, timed or not, include those on the perfect crystal, and the semilocal search for the defect's structures."]}}